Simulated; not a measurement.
{"formula": "Hf3Pd4Bi4", "space_group": "I-42m", "property": "orbital make-up of the electronic states", "method": {"name": "r²SCAN, with Löwdin's projections of the states", "program": "our DFT code", "known_error": "In our tests on 61 crystals, our DFT code and VASP agreed within 0.05 eV on a centre and 1 point on a share nine times in ten, but another choice of orbitals often changes a share by 10 to 60% of itself, and typically moves a centre by 0.1 eV, or by 0.3 for an early metal's d and 0.7 for a metal's p."}, "notes": ["Our DFT code projects the states on free atoms' orbitals, made orthogonal by Löwdin's method, and our own script averages over energy, so counts and shares are approximate.", "A shell's centre is the mean energy of the middle 80% of its filled states, over all its element's atoms, and its marks are the means around their 10% and 90% points. Its count includes its share of the bonds, so a formally empty shell has one too.", "Energies are from the valence-band top, and states are counted down to −12 eV, or −17 for Hf 5d, Bi 6s and Bi 6p. A shell may have gaps between its marks, so its centre is a mean and needn't be a level. Weight in a distant band can pull a mark far out, and the centre too.", "The shares of the highest filled and the lowest empty state are means over any states that are degenerate with them. Those within 0.3 eV can differ, since a flatter band nearby can outweigh that state.", "The rest of the states lies in shells that aren't named, such as most elements' outer s, or in no orbital, as between the atoms. Most metals' empty p shells aren't projected on, so their neighbours' counts and shares take in part of that weight.", "These states are calculated without spin–orbit coupling, which would split Bi 6p and Hf 5d.", "The remaining notes are on the crystal's structure and ground state.", "Without spin–orbit coupling, the gap in r²SCAN of a compound of Pb, Bi or Po can be far wider than the real one, as it is in PbTe and Bi₂Te₃."], "structure": {"cell": {"a": 6.47, "c": 12.633}, "sites": [["Hf", "2a", 0, 0, 0], ["Hf", "4d", 0, 0.5, 0.25], ["Pd", "8i", 0.2327, 0.2327, 0.1304], ["Bi", "4c", 0, 0.5, 0], ["Bi", "4e", 0, 0, 0.2689]], "relaxed_in": "r²SCAN", "starting_structure": "a calculated one from the Open Quantum Materials Database"}, "values": {"filled_shells": {"Hf 5d": {"electrons_per_atom": 2.9, "centre_eV": -2.47, "lower_mark_eV": -6.3, "upper_mark_eV": -0.4}, "Pd 4d": {"electrons_per_atom": 9.2, "centre_eV": -3.86, "lower_mark_eV": -4.9, "upper_mark_eV": -2.4}, "Bi 6s": {"electrons_per_atom": 1.7, "centre_eV": -11.32, "lower_mark_eV": -11.8, "upper_mark_eV": -6.9}, "Bi 6p": {"electrons_per_atom": 3.6, "centre_eV": -2.92, "lower_mark_eV": -5.4, "upper_mark_eV": -0.8}}, "shares_within_0.3_eV_of_the_valence_band_top_percent": {"Hf 5d": 56, "Bi 6p": 31, "Pd 4d": 6, "Bi 6s": 1, "the rest": 6}, "shares_within_0.3_eV_of_the_conduction_band_bottom_percent": {"Hf 5d": 44, "Pd 4d": 17, "Bi 6p": 13, "Bi 6s": 10, "the rest": 16}, "shares_of_the_highest_filled_state_percent": {"Bi 6p": 47, "Hf 5d": 40, "Pd 4d": 6, "the rest": 7}, "shares_of_the_lowest_empty_state_percent": {"Hf 5d": 44, "Pd 4d": 18, "Bi 6s": 11, "Bi 6p": 8, "the rest": 19}}, "ground_state": {"method": "r²SCAN", "program": "our DFT code", "energy_above_hull_meV_per_atom": 0, "magnetic_order": "none"}, "run_times": {"this_property": ["Our DFT code, r²SCAN single point with density of states (11 atoms, 5×5×5 k-mesh, 10×10×10 k-mesh for the density of states): 40 s on 16 vCPUs (AMD EPYC)."]}}